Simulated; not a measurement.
{"formula": "Ge2ON2", "space_group": "Cmc2_1", "property": "point defect", "of": {"defect": "F on O's site"}, "method": {"name": "r²SCAN supercell at one k-point, searched from several starting structures in PBEsol, corrected for its size, and set against HSE06's band edges", "program": "VASP 6.6.1, with our DFT code for the band edges and the permittivity, and pydefect 0.10.1 for the correction", "known_error": "Twenty donors' levels were 0.15 eV from measured ones on average, but the seven deeper than 0.1 eV were 0.4 off and the worst 1.4; formation energies were 0.5 eV off for Schottky and Frenkel pairs, nearly all in halides, and a like calculation of neutral oxygen vacancies was 0.8 eV off."}, "notes": ["Charges from +1 to −3 were calculated, in a supercell of 60 atoms whose images lie 9.8 Å apart. There, at one mean-value k-point, away from Γ, VASP relaxed 19 defect structures with PBEsol, and then, with r²SCAN, the best at each charge that the defect held. A relaxation stops, often at its first step in the second functional, once it is predicted to gain under 4 meV more in the first or 8 meV in the second, and that gain is counted. One that runs out of steps may have up to 50 meV left. The size correction (after Kumagai and Oba) uses a static permittivity of 6.6 to 7.6 by axis.", "The remaining notes are on the crystal's structure and ground state.", "The gap in r²SCAN is typically 20 to 30% too narrow, by our tests."], "caution": "Some of these results are doubtful; see the notes after them.", "structure": {"cell": {"a": 9.33, "b": 5.775, "c": 5.124}, "sites": [["Ge", "8b", 0.1751, 0.1542, 0], ["O", "4a", 0, 0.2404, 0.0817], ["N", "8b", 0.2083, 0.1283, 0.6508]], "relaxed_in": "r²SCAN", "starting_structure": "a measured one from the Crystallography Open Database"}, "values": {"host_band_gap_eV": 4.43, "stable_charges": [1, -1], "transition_levels": [{"charges": "+1/-1", "above_valence_band_eV": 3.04, "below_conduction_band_eV": 1.39}], "formation_energy_with_fermi_level_at_valence_band_top_eV": {"+1": -1.78, "-1": 4.3, "-2": 9.24}, "formation_energy_with_fermi_level_in_mid_gap_eV": 0.44, "growth_for_these_energies": {"chemical_potentials_from_elements_at_0_K_eV": {"F": -3.28, "O": -2.73}, "in_equilibrium_with": ["elemental Ge", "solid Ge₃N₄ from the Materials Project", "solid GeO₂ from the Materials Project", "solid GeNF from our own calculations"]}}, "ground_state": {"method": "r²SCAN", "program": "our DFT code", "energy_above_hull_meV_per_atom": 4, "magnetic_order": "none"}, "notes_on_the_results": {"notes": ["Aligned by the mean electrostatic potential, HSE06's valence-band top lies 0.64 eV below r²SCAN's, and its conduction-band bottom 0.34 eV above r²SCAN's, whose gap is 3.45 eV with the supercell's settings. Unless it is said below, a deep level stays put while those edges move, so its depth changes by that edge's shift.", "The level (+1/−1) takes more than one electron at once (negative U), and there the charge 0 lies 0.55 eV higher with its electron self-trapped (and its self-interaction taken out).", "At a charge of +1, it has 2 Ge at 1.92 Å, where O had 2 Ge at 1.76 Å. At a charge of −1, it has 4 Ge at 2.21 to 2.49 Å and 4 N at 2.60 to 2.69 Å, where O had 2 Ge at 1.76 Å, and lies 1.5 Å off the site.", "By these energies the crystal can't form from N₂ and O₂ at 1000 K and 1 bar (−1.03 eV for N and −1.10 eV for O), so, of the growths that its competing phases allow, the one that needs the least of those gases is taken, whether or not it is the best. These energies put the crystal 4 meV per atom above its competing phases of other formulas, which is within the functional's error, so it is taken as level with them, which narrows the chemical potentials' range or fixes them.", "These further numbers aren't settled. The distortion that traps the electron costs 1.65 eV, so that its light would peak at 1.94 eV.", "With the Fermi level at the valence-band top, the formation energy is 1.81 eV at a charge of 0 and 14.38 eV at −3. By these runs those charges are never stable, and in a larger cell the defect may not keep −3.", "With the Fermi level less than 1.78 eV above the valence-band top, or less than 0.13 eV below the conduction-band bottom, its energy is below zero, so it would form until it had pushed the Fermi level back.", "Only the nearest neighbours are listed, so longer bonds may be left out. HSE06 often makes so wide a gap too narrow, by a few tenths of an eV or, in the widest, by over 2 eV, so levels may lie further from one edge or both than is given, and one just inside the true gap may be missed. The edges' error also passes into the formation energies of charged states, and of those with a shallow or localised carrier.", "The remaining notes are on the crystal's structure and ground state.", "Only estimates put some other structures of this formula higher, so one may still be lower. They rest partly on a stored DFT result in VASP's r²SCAN, shifted by a fit to the scale of our DFT code's r²SCAN, and partly on structures that a learned potential relaxed, and DFT didn't."]}, "run_times": {"this_property": ["Our DFT code, r²SCAN single point (10 atoms, 72 k-points): 11 s on 4 vCPUs (AMD EPYC).", "Our DFT code, HSE06 single point with band energies (10 atoms, 48 k-points, bands at 2 k-points): 41 s on 16 vCPUs (AMD EPYC).", "Our DFT code, r²SCAN single point with band energies (10 atoms, 180 k-points, bands at 4 k-points): 15 s on 4 vCPUs (AMD EPYC).", "Our DFT code, r²SCAN DFPT Γ-point phonons, permittivity and Born charges with their ground state (10 atoms, 72 k-points, further k-points of its own for the field's response): 11 s on 16 vCPUs (AMD EPYC).", "pydefect, finite-size charge corrections, 23 runs: 2 to 3 s each on 4 vCPUs, summing to 48 s.", "Its runs, timed or not, include those on the perfect crystal, and any on an element, but not those behind its hull of competing phases."]}}